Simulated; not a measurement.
{"formula": "Sc3MgRh2", "space_group": "P4/mmm", "property": "optical response and colour of a metal", "method": {"name": "r²SCAN", "program": "dft", "known_error": "In our tests on 21 metals, its reflectance near 633 nm missed the measured one by 4 percentage points in the median, but by 19 to 28 in copper, TiN and AuAl₂, and in an earlier test by 38 in VN."}, "notes": ["The spectrum is that of independent particles, without local fields or spin–orbit coupling. The free electrons' damping isn't calculated, but taken as 0.1 eV. The transitions between bands are smeared by 0.1 eV, and their lifetimes, which would smooth peaks and dips, are left out.", "A reflectance is a flat surface's at normal incidence, and the colour is that of its mirror reflection in daylight. They and ε are means over polarisations. The film is free-standing and has that mean ε, and the sunlight is AM1.5G. The sphere is far smaller than the wavelength, and a value for a range is a mean over photon energy. The dip is the lowest clear local minimum from 390 to 750 nm, and its place is only rough.", "The lowest plasmon is taken as the first energy at which ε₁ rises through zero with an ε₂ under 2, or under 5 if that zero is sharp. The strongest peak of energy loss can lie far higher. Over 8 eV ε₁ often grazes zero, so the plasmon can be many eV wide, and another zero could have counted. Its energy hasn't been tested against measurement."], "structure": {"cell": {"a": 3.241, "c": 10.76}, "sites": [["Sc", "1a", 0, 0, 0], ["Sc", "2g", 0, 0, 0.2943], ["Mg", "1d", 0.5, 0.5, 0.5], ["Rh", "2h", 0.5, 0.5, 0.1528]], "relaxed_in": "r²SCAN", "starting_structure": "a calculated one, made by putting other elements into a structure from the Materials Project or the Crystallography Open Database and relaxing it with the learned potential PET-OMat"}, "values": {"unscreened_plasma_energy_of_free_electrons_eV": 4.16, "least_unscreened_plasma_energy_over_polarisations_eV": 3.61, "polarisation_of_plasmon_and_onset": "across c", "lowest_plasmon_eV": 11.31, "interband_onset_eV": null, "reflectance_percent": {"450 nm": 35, "550 nm": 45, "633 nm": 54, "650 nm": 54}, "permittivity_at_633_nm": {"ε1": -4.0, "ε2": 13}, "dip_in_reflectance": {"wavelength_nm": 420, "reflectance_percent": 33}, "interband_ε2": {"0.5 eV": 84, "0.75 eV": 44, "1 eV": 25, "1.25 eV": 19, "1.5 eV": 17, "2 eV": 12, "3 eV": 8.3, "5 eV": 9.3}, "plasmonic_quality_−ε1/ε2_at_633_nm": 0.31, "colour_CIELAB": {"L*": 73, "a*": 4, "b*": 13, "C*": 13}, "sunlight_absorbed_by_an_opaque_piece_percent": 43, "daylight_through_a_10_nm_film_percent": 41, "width_of_hyperbolic_range_eV": 0.0, "absorption_of_a_small_sphere_in_water_um2_per_um3": {"400 to 700 nm": 22, "700 to 1350 nm": 7.4}, "mean_interband_ε2_from_800_to_2500_nm": 33}, "ground_state": {"method": "r²SCAN", "program": "dft", "energy_above_hull_meV_per_atom": 4, "magnetic_order": "none"}, "notes_on_the_results": {"notes": ["The free electrons' plasma energy is 4.16 eV (4.4 across c and 3.6 along c). The plasmon is given for light polarised across c, where the crystal conducts best. That polarisation's ε₁ first rises through zero at 2.30 eV, but with an ε₂ of 8.4 that is too damped to count as a plasmon. The lowest zero that is sharp, or has little loss, is the plasmon at 11.31 eV.", "Up to 8 eV, the mean ε₂ of the transitions between bands has a local peak of 17 at 4.4 eV. For light polarised across c, the ε₂ of the transitions between bands is already over 1 at 0.3 eV, the lowest energy that is looked at, so no onset is given. A clear window, in which it stays under 1 just above the plasmon, is looked for only where the plasmon lies under 5 eV.", "At 633 nm, depending on the polarisation, it reflects 52% across c and 57% along c, a contrast of 5 points.", "Between 0.5 and 5 eV, a small sphere of it in water absorbs with its most prominent peak at 2.72 eV, where its cross-section for each volume is 26 μm² per μm³ and ε is −0.65 + 7.2i for the polarisation that absorbs most. By 5 eV that cross-section has risen further, to 57. The sphere's plasmon needs ε₁ near −3.5 and a small ε₂.", "From 2.31 eV to 2.79 eV, ε₁ is negative for one polarisation and positive for another. But to count as hyperbolic it has to be larger in size than ε₂ in both, and no such range is 0.05 eV wide. Within that stretch it comes nearest at 2.48 eV, where ε is 2.3 + 8.2i across c and −2.3 + 8.3i along c."]}, "run_times": {"this_property": ["r²SCAN single point with independent-particle optics (6 atoms, 512 k-points, 59 empty bands, k·p interpolation between the k-points): 14 min on 4 vCPUs (AMD EPYC)."]}}